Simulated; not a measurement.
{"formula": "YFe4Zn", "space_group": "F-43m", "property": "Bader charges", "method": {"name": "r²SCAN, with Bader's analysis of the density", "program": "our DFT code", "known_error": "In our tests on over 100 crystals, our DFT code's and VASP's mean charges of an element differed by 0.01 e in the median, and by about 0.3 e at most, in perchlorates, where our DFT code's match a calculation with all the electrons."}, "notes": ["A Bader charge is not an oxidation state: in a salt it's usually smaller, and in an alloy it also counts how the atoms share the space.", "Our own script averages the atoms' charges, and gives any maximum of the density on a bond between two like atoms of a non-metal or metalloid to those atoms.", "Electrons between the atoms, as in an electride, count as an atom's unless the density has a maximum there.", "The remaining notes are on the crystal's structure and ground state.", "r²SCAN puts the magnetic metals Cr, Fe and Co too low in energy beside many of their compounds, so one that has been made can seem unstable, most of all where that element is among its competing phases.", "r²SCAN can give a metal moments that are too large, or that the real one lacks, and can choose the wrong order."], "values": {"mean_charges_e": {"Y": 1.52, "Fe": -0.34, "Zn": -0.16}, "mean_basin_volumes_Å3": {"Y": 14.1, "Fe": 14.8, "Zn": 16.1}}, "structure": {"cell": {"a": 7.095}, "sites": [["Y", "4a", 0, 0, 0], ["Fe", "16e", 0.6247, 0.6247, 0.6247], ["Zn", "4c", 0.25, 0.25, 0.25]], "relaxed_in": "r²SCAN", "starting_structure": "a calculated one from the Alexandria database"}, "ground_state": {"method": "r²SCAN", "program": "our DFT code", "energy_above_hull_meV_per_atom": 184, "magnetic_order": "ferromagnetic"}, "run_times": {"this_property": ["Our DFT code, r²SCAN single point with Bader charges (6 atoms, 1,024 k-points, spin-polarised): 49 s on 4 vCPUs (Intel Xeon)."]}}